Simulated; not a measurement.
{"formula": "La2Ni2O5", "space_group": "C2/c", "property": "Bader charges", "method": {"name": "r²SCAN+U (U = 2.4 eV on Ni), with Bader's analysis of the density", "program": "our DFT code", "known_error": "In our tests on over 100 crystals, our DFT code's and VASP's mean charges of an element differed by 0.01 e in the median, and by about 0.3 e at most, in perchlorates, where our DFT code's match a calculation with all the electrons."}, "notes": ["Sites are numbered by element in the order of the structure's list, and are given only where an element's atoms differ by 0.05 e or more.", "A Bader charge is not an oxidation state: in a salt it's usually smaller, and in an alloy it also counts how the atoms share the space.", "Our own script averages the atoms' charges, and gives any maximum of the density on a bond between two like atoms of a non-metal or metalloid to those atoms.", "The remaining notes are on the crystal's structure and ground state.", "In our tests on oxides of divalent Mn or Ni, the gap in r²SCAN with a U was mostly too narrow, by up to 1.8 eV.", "r²SCAN+U can choose the wrong magnetic order, or give one to a crystal that really has none."], "caution": "The crystal's structure or ground state is in some doubt; see the notes after the results.", "structure": {"cell": {"a": 7.843, "b": 7.814, "c": 7.506, "beta": 94.43}, "sites": [["La", "8f", 0.2484, 0.2382, 0.2493], ["Ni", "4a", 0, 0, 0], ["Ni", "4b", 0, 0.5, 0], ["O", "4e", 0, 0.5581, 0.25], ["O", "8f", 0.0314, 0.2327, 0.456], ["O", "8f", 0.2318, 0.0361, 0.9754]], "relaxed_in": "r²SCAN+U (U = 2.4 eV on Ni)", "starting_structure": "a calculated one from the Materials Project"}, "values": {"mean_charges_e": {"La": 2.11, "Ni": 1.11, "O": -1.29}, "charges_of_unlike_sites_e": {"Ni1": 0.9, "Ni2": 1.31}, "mean_basin_volumes_Å3": {"La": 18.0, "Ni": 10.1, "O": 11.7}}, "ground_state": {"method": "r²SCAN+U", "program": "our DFT code", "energy_above_hull_meV_per_atom": 92, "magnetic_order": "antiferromagnetic"}, "notes_on_the_results": {"notes": ["The remaining notes are on the crystal's structure and ground state.", "Another structure of this formula, one from the Materials Project in space group Ima2, lies 15 meV per atom below the crystal."]}, "run_times": {"this_property": ["Our DFT code, r²SCAN+U single point with Bader charges (18 atoms, 192 k-points, spin-polarised): 98 s on 16 vCPUs (Intel Xeon)."]}}